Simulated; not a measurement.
{"formula": "K2InP2S7", "space_group": "C2/m", "property": "band gap", "method": {"name": "HSE06, without phonons or spin–orbit coupling, but for the values that name the coupling", "program": "dft", "known_error": "In our tests on 150 semiconductors to which it gave 1 to 4 eV, HSE06 missed the measured gap by 0.3 eV on average, and was up to about 1 eV too narrow in ionic ones."}, "structure": {"cell": {"a": 14.069, "b": 10.632, "c": 8.605, "beta": 109.15}, "sites": [["K", "8j", 0.1713, 0.2157, 0.6592], ["In", "4g", 0, 0.3116, 0], ["P", "4i", 0.0625, 0, 0.9419], ["P", "4i", 0.3893, 0, 0.6801], ["S", "4i", 0.006, 0, 0.6989], ["S", "4i", 0.267, 0, 0.4805], ["S", "4i", 0.3575, 0, 0.9032], ["S", "8j", 0.029, 0.3378, 0.3077], ["S", "8j", 0.1467, 0.1563, 0.0374]], "relaxed_in": "r²SCAN+rVV10", "starting_structure": "a measured one from the Crystallography Open Database"}, "values": {"band_gap_eV": 3.0, "gap_type": "direct", "valence_top_at": "Γ", "conduction_bottom_at": "Γ", "least_direct_gap_eV": 3.0, "band_gap_with_spin_orbit_eV": 3.0}, "ground_state": {"method": "r²SCAN+rVV10", "program": "dft", "energy_above_hull_meV_per_atom": 0, "band_gap_eV": 2.31, "magnetic_order": "none"}, "notes_on_the_results": {"notes": ["Spin–orbit coupling doesn't change the gap in r²SCAN on this structure, and so is taken not to change HSE06's."]}, "run_times": {"this_property": ["HSE06 single point with band energies (24 atoms, 18 k-points, bands at 6 k-points): 37 s on 32 vCPUs (AMD EPYC).", "r²SCAN single point (24 atoms, 18 k-points): 20 s on 4 vCPUs (AMD EPYC).", "r²SCAN single point (24 atoms, 75 k-points): 12 s on 16 vCPUs (AMD EPYC).", "r²SCAN single point with band energies, 3 runs (24 atoms, 18 k-points): from 12 s (bands at 17 k-points) to 21 s (bands at 68 k-points) on 16 vCPUs (AMD EPYC), summing to 46 s.", "r²SCAN+SOC single point with band energies (24 atoms, 18 k-points, with a search for the band edges over many further k-points): 24 s on 16 vCPUs (AMD EPYC).", "Together these used 43 vCPU-minutes.", "Of these, the runs added for a study of the band edges with spin–orbit coupling (methods run: r²SCAN, r²SCAN+SOC) used 23 vCPU-minutes.", "A calculation may also rest on runs that weren't added for it."]}}